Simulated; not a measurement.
{"formula": "InAs", "space_group": "F-43m", "property": "relaxed structure and ground state", "method": {"name": "vdW-DF-cx", "program": "VASP 6.6.1", "in_general": "The crystal is relaxed with density functional theory in VASP, a plane-wave PAW code, using vdW-DF-cx, a nonlocal van der Waals functional, with spin. DFT starts from a learned potential's guess (PET-MAD or PET-OMat) where that lies near the starting structure, and from the starting structure too where the guess goes far. A few collinear magnetic orders are tried wherever a moment survives, and the relaxation keeps the starting symmetry unless such an order lowers it. All this is at 0 K, for perfectly ordered crystals, without zero-point energy, spin–orbit coupling or a Hubbard U. VASP gives the energies, forces and stresses, and our own optimiser moves the atoms and the cell, with the stress corrected for the finite cutoff."}, "values": {"volume_Å3_per_atom": 28.37, "density_g_per_cm3": 5.55, "formation_energy_eV_per_atom": -0.179, "band_gap_eV": 0.0, "magnetic_order": "none"}, "structure": {"cell": {"a": 6.1}, "sites": [["In", "4a", 0, 0, 0], ["As", "4c", 0.25, 0.25, 0.25]], "relaxed_in": "vdW-DF-cx", "starting_structure": "a measured one from the Crystallography Open Database", "before_relaxation": {"space_group": "F-43m", "cell": {"a": 6.048}, "sites": [["In", "4a", 0, 0, 0], ["As", "4c", 0.25, 0.25, 0.25]]}}, "measured": ["Measured at an unlisted temperature: a = 6.048 Å (Iandelli, Gazzetta Chimica Italiana 71, 58, 1941; COD 1537448). Cells that old were often given in kX units, and so may be 0.2% too short. The relaxed volume is 2.6% larger."], "notes_on_the_results": {"notes": ["Relaxed InAs: space group F-43m, 2 atoms in the primitive cell, 28.37 Å³ per atom, 5.55 g/cm³", "Neighbours: In has 4 As at 2.64 Å [InAs₄ tetrahedron]. As has 4 In at 2.64 Å.", "Formation energy: −0.179 eV per atom, from tetragonal In (space group I4/mmm) and grey As (space group R-3m).", "Magnetism: no moments survive from a start with parallel spins.", "Band gap (vdW-DF-cx): none, or under 0.05 eV, as the valence and conduction bands touch or nearly do. The density of states at the Fermi level, averaged over about 0.1 eV, is under 0.02 per eV per atom."]}, "run_times": {"this_calculation": ["The learned potential PET-MAD, first guess at the structure, which DFT may not use (2 atoms): 10 s on 4 vCPUs (AMD EPYC).", "VASP, vdW-DF-cx single point (2 atoms, 5×5×5 k-mesh, spin-polarised, light settings): 12 s on 16 vCPUs (AMD EPYC).", "The learned potential PET-OMat, finite-difference Hessian to precondition DFT's relaxation, 2 runs (2 atoms): 8 to 10 s each on 4 vCPUs.", "VASP, vdW-DF-cx relaxation, 2 runs (2 atoms, 3 steps): 62 s (2,000 k-points) and 68 s (9×9×9 k-mesh) on 16 vCPUs (AMD EPYC).", "VASP, vdW-DF-cx single point with band energies (2 atoms, 9×9×9 k-mesh, bands at 302 k-points): 37 s on 16 vCPUs (AMD EPYC).", "Together these used 50 vCPU-minutes."]}}